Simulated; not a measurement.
{"formula": "NaAg2RuBr8", "space_group": "P2/m", "property": "orbital make-up of the electronic states", "method": {"name": "r²SCAN+rVV10, with Löwdin's projections of the states", "program": "our DFT code", "known_error": "In our tests on 61 crystals, our DFT code and VASP agreed within 0.05 eV on a centre and 1 point on a share nine times in ten, but another choice of orbitals often changes a share by 10 to 60% of itself, and typically moves a centre by 0.1 eV, or by 0.3 for an early metal's d and 0.7 for a metal's p."}, "notes": ["Our DFT code projects the states on free atoms' orbitals, made orthogonal by Löwdin's method, and our own script averages over energy, so counts and shares are approximate.", "A shell's centre is the mean energy of the middle 80% of its filled states, over all its element's atoms, and its marks are the means around their 10% and 90% points. Its count includes its share of the bonds, so a formally empty shell has one too.", "Energies are from the Fermi level, and states are counted down to −12 eV, or −17 for Br 4p. A shell may have gaps between its marks, so its centre is a mean and needn't be a level. Weight in a distant band can pull a mark far out, and the centre too.", "Densities of states are of both spins, and are converged to about 5%, except beside narrow peaks and in dips. Those at the Fermi level are averaged over about 0.1 eV, so beside a steep edge they take in its tail.", "The rest of the states lies in shells that aren't named, such as most elements' outer s, or in no orbital, as between the atoms. Most metals' empty p shells aren't projected on, so their neighbours' counts and shares take in part of that weight.", "These states are calculated without spin–orbit coupling, which would split Br 4p.", "The remaining notes are on the crystal's structure and ground state.", "Without a U, r²SCAN+rVV10 can turn an insulating oxide or halide with moments into a metal.", "r²SCAN+rVV10 can give a metal moments that are too large, or that the real one lacks, and can choose the wrong order."], "caution": "The crystal's structure or ground state is in some doubt; see the notes after the results.", "structure": {"cell": {"a": 6.423, "b": 7.982, "c": 6.822, "beta": 113.11}, "sites": [["Na", "1a", 0, 0, 0], ["Ag", "2k", 0, 0.2355, 0.5], ["Ru", "1b", 0, 0.5, 0], ["Br", "2m", 0.2695, 0, 0.7475], ["Br", "2n", 0.2198, 0.5, 0.7688], ["Br", "4o", 0.2593, 0.2842, 0.2323]], "relaxed_in": "r²SCAN+rVV10", "starting_structure": "a calculated one from the Alexandria database"}, "values": {"filled_shells": {"Ag 4d": {"electrons_per_atom": 9.8, "centre_eV": -2.98, "lower_mark_eV": -4.2, "upper_mark_eV": -1.2}, "Ru 4d": {"electrons_per_atom": 6.6, "centre_eV": -3.15, "lower_mark_eV": -4.8, "upper_mark_eV": -0.7}, "Br 4p": {"electrons_per_atom": 5.3, "centre_eV": -2.58, "lower_mark_eV": -4.6, "upper_mark_eV": -0.8}}, "states_at_the_fermi_level_per_eV_per_atom": 0.47, "mean_states_per_eV_per_atom_in_ranges_from_the_fermi_level": {"−1.5 to 0 eV": 0.9, "−0.3 to 0 eV": 0.58, "0 to 0.3 eV": 0.48, "0 to 1.5 eV": 0.17}, "shares_at_the_fermi_level_percent": {"Br 4p": 57, "Ru 4d": 23, "Ag 4d": 18, "the rest": 1}, "states_at_the_fermi_level_per_eV_per_atom_of_its_element": {"Ag 4d": 0.5, "Ru 4d": 1.33, "Br 4p": 0.4}}, "ground_state": {"method": "r²SCAN+rVV10", "program": "our DFT code", "energy_above_hull_meV_per_atom": 10, "magnetic_order": "antiferromagnetic"}, "notes_on_the_results": {"notes": ["Within 1.5 eV of the Fermi level the density of states, per eV and atom and averaged over about 0.1 eV, is highest (1.52) at −1.40 eV. Unaveraged, it is under 0.002, as in a gap or a very light band, from about +0.42 to +1.57 eV.", "The remaining notes are on the crystal's structure and ground state.", "The ground state leaves out spin–orbit coupling, which is strong on Ru, and can change or remove the moments, and with them the order and any gap."]}, "run_times": {"this_property": ["Our DFT code, r²SCAN+rVV10 single point with density of states (24 atoms, 96 k-points, 539-point k-mesh for the density of states, spin-polarised): 4.4 min on 16 vCPUs (Intel Xeon)."]}}